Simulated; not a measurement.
{"formula": "SiPN3", "space_group": "P2_1", "property": "second-order optical susceptibility", "method": {"name": "r²SCAN perturbation theory to third order, for the electrons at low frequency with the ions held", "program": "The DFT code, with our own scripts for the figures over directions", "known_error": "In our tests on 17 crystals with gaps over 1.5 eV in r²SCAN, a main entry was typically 15% from the one measured with infrared light and at worst 3 times it, in NaNO₂, and small entries were far rougher."}, "notes": ["The response has local fields but no excitons, and keeps r²SCAN's own gap, which is about 4.9 eV on its k-mesh, though a mesh can miss the band edges.", "d is half of χ⁽²⁾, in Voigt's notation with x along a, y along b and z normal to both. Symmetry, and Kleinman's at low frequency, gives the entries that aren't listed, and all change sign in the inverted crystal.", "A powder's d is Kurtz and Perry's root mean square over orientations, which ignores phase matching. The largest d is a size, without its sign.", "Miller's ratio is the powder's d over the cube of the mean linear susceptibility.", "The remaining notes are on the crystal's structure and ground state.", "The gap in r²SCAN is typically 20 to 30% too narrow, by our tests."], "structure": {"cell": {"a": 5.252, "b": 4.674, "c": 5.253, "beta": 119.66}, "sites": [["Si", "2a", 0.1746, 0, 0.1754], ["P", "2a", 0.4921, 0.4924, 0.1643], ["N", "2a", 0.1667, 0.3537, 0.0698], ["N", "2a", 0.273, 0.9318, 0.5176], ["N", "2a", 0.4145, 0.8385, 0.0685]], "relaxed_in": "r²SCAN", "starting_structure": "a calculated one from the Materials Project"}, "values": {"powder_d_pm_per_V": 1.7, "largest_d_with_pump_and_harmonic_polarised_alike_pm_per_V": 2.23, "light_polarised_for_that_d": "at θ = 30° from z and φ = 88° from x", "d_pm_per_V": {"d23": -2.2, "d22": 1.99, "d16": -1.27, "d14": -0.02}, "refractive_indices_for_light_polarised": {"at θ = 89° from z and φ = 180° from x": 1.929, "along b": 1.973, "at θ = 1° from z and φ = 0° from x": 2.048}, "miller_ratio_pm_per_V": 0.067}, "ground_state": {"method": "r²SCAN", "program": "dft", "energy_above_hull_meV_per_atom": 10, "magnetic_order": "none"}, "run_times": {"this_property": ["r²SCAN DFPT Raman tensors and χ⁽²⁾ with their ground state (10 atoms, 36 k-points, 80-point k-mesh for the density and further k-points of its own for the field's response): 35 s on 16 vCPUs (AMD EPYC)."]}}